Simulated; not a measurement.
{"film": "amorphous InGaZnO₄", "defect": "an oxygen vacancy", "series": "Oxygen vacancies in amorphous InGaZnO₄, from site to site", "method": "Plane-wave PAW DFT in our DFT code, at the one k-point (¼, ¼, ¼) and at the film's own fixed lattice. r²SCAN found the structures, with the middle of a smooth cutoff at 330 eV in the searches and then at 540 eV. HSE06, DD-PBE0 and HISS are single points at those structures, at 510 eV. DD-PBE0 has 1/ε∞ = 0.276 of exact exchange, by the film's calculated ε∞, and HISS is a double range-separated hybrid. An even number of electrons was relaxed without spin, and then tested for a lower magnetic state in r²SCAN, but in the hybrids only at saddles with a narrow gap. \"HSE06, relaxed\" is no single point, but has each structure converged again in HSE06. At each charge DFT relaxed starting structures about the site, and for a full shell that stayed there a learned potential proposed more. The lowest form at the site was taken, which needn't be the lowest in the cell. Where hops were searched, it then settled, step by step, into any lower minimum that it reaches with its electrons kept, either over less than 0.2 eV or, if that minimum is no hop away, by a way no higher than its lowest hop. Values are for the settled form unless they say otherwise. A vacancy lies at that O site of the perfect film which is left over when all O are matched to those by the least movement, so it can move while trapped electrons stay on some of the same metals. An ionised one often settles at another site, and its main level then includes that move. Annealing, which wasn't done, would let an ionised one find lower sites and the glass close up further about it, and so raise its levels. A formation energy has the Fermi level at the conduction edge, counts O from ½O₂ and H from ½H₂ at rest, and has Kumagai and Oba's correction for a charge's images. A level (q/q′) is the Fermi level at which those charges tie. Levels are counted from the same method's conduction edge in the perfect cell, with its atoms at rest, so a negative one is in the gap and a positive one in the band. That edge is at Γ, from a 2×2×2 mesh. Electrons that spread over more than a quarter of the atoms are the band's, and give no value. Atoms' shares and charges, lengths and harmonic wavenumbers are r²SCAN's. A free energy adds the ideal gas and three modes for each atom that comes or goes, and no other change in the film's vibrations or edges. To see whether the glass itself had relaxed, each full shell's form was undone, with any missing O put back in the best of up to 25 holes. A form one hop away wasn't, and may include such a gain. It's the end of one of the lowest few hops, and others may end lower. In, Ga and Zn count as bonded to O within 2.65, 2.35 and 2.5 Å, and to H within 2.45, 2.2 and 2.25. A bond to O is broken or made if it passes that by 0.15 Å on both sides. Coordinates are in Å from the O, the vacant site, the H or the middle of two H.", "film's_making": "The film is modelled by 8 cubic, periodic and stoichiometric cells of 168 atoms, with no surface and no hydrogen of their own. A learned potential cooled each from a melt, at 10 K/ps from 1,900 to 700 K, at no pressure. r²SCAN relaxed the cells to zero pressure, though a cube keeps a shear stress of about 1 GPa, and aged them: it put a vacancy (neutral, and +2) or a proton at each O, or a hydride beside each metal atom, relaxed, undid that and relaxed again, and kept any form that was over 0.04 eV lower with no O–O or metal–metal bond. A wider search can still find lower ones. A sputtered or ALD film isn't made so, and its structure may differ.", "known_errors": "At 34 sites r²SCAN's search was repeated with twice the effort and another seed. Of their 60 forms, 49 kept their energy within 0.05 eV. Seven came out lower, by up to 0.4 eV (about 30% of r²SCAN's gap), and four higher, by up to 0.75. Forms in five compositions were relaxed again in cells eight times as large, in r²SCAN at the lower cutoff and with no new search. Some bare vacancies then gave their electrons to the band, and fell by 0.4 to 1.5 eV (30% of r²SCAN's gap or more), so the small cell can hold forms that a film wouldn't. They were all three neutral ones whose filled level lay within 0.3 eV of the conduction edge, three of 13 from there to 0.7, and seven of nine at +1 within 0.6, but none of 13 deeper forms. With electrons kept at the defect, 39 levels moved by 0.05 eV (root mean square; 4% of that gap), and 81 formation energies by 0.06, but 20 others, in which more than five atoms move over 0.5 Å, by 0.18 (15%). At the same structures, 16 r²SCAN levels differed in VASP by 0.04 eV, and 40 formation energies by 0.07 (root mean squares; 3 and 5% of the gap). From each method's conduction edge, 29 levels lay on average 0.57 eV higher in r²SCAN than in the RPA with G₀W₀'s edge, and 0.40 higher in HSE06 (19 and 14% of G₀W₀'s gap). DD-PBE0's and HISS's differed from the RPA's by 2 and 5% of it (root mean squares), though their gaps are 17% wider. Where the ionised vacancy barely stays at its site, how far it settles depends on the search. ", "lab_check": "We found no measured thermodynamic level or formation energy of this defect in an amorphous film, so those and their trends with composition are unchecked. In crystalline ZnO, each method makes the vacancy deep, with no stable +1 charge, as is observed. Its filled level's depth there was 32% (1.0 eV) less than its absorption peak's energy in HSE06, which misses our bar of 0.8 eV, and 9 to 11% less in DD-PBE0 and HISS. With no bar set, 53 neutral vacancies' filled levels in amorphous InGaZnO₄ were compared with the mean optical depths of states in two sorts of transistor, which were put down to vacancies only by comparison with DFT. On average HSE06's were 17 and 31% too shallow, DD-PBE0's 36 and 13% too deep, and HISS's within 15%. HSE06's gap of amorphous InGaZnO₄ is 21% under measured ones, and DD-PBE0's and HISS's are 8 to 9% over.", "cell": {"atoms": "In24 Ga24 Zn24 O96", "side_Å": 12.93, "film's_density_g/cm³": 5.84}, "site": "cell 1, site 157 (GaZn2), an O that was chosen at random, apart from its cell's others", "that_O_in_the_perfect_film": {"its_metals_(and_how_many_O_each_has)": "Ga at 1.86 Å (4 O), Zn at 1.89 Å (3 O), Zn at 2.00 Å (5 O)", "Bader_charge_e": -1.28, "electron's_potential_energy_over_the_mean_at_O_eV": 0.06, "atoms_within_3.5_Å_xyz": "O 0.00 0.00 0.00; Ga -0.67 0.36 -1.69; Zn 1.63 -0.86 -0.47; Zn 0.01 1.72 1.02; Zn -1.65 -0.73 1.76; O -2.72 -0.66 0.17; O -0.85 -1.32 -2.39; O -0.76 0.77 2.68; O 2.83 0.60 -0.44; O 0.68 1.22 -2.58; O -1.83 2.34 0.37; O 1.06 2.99 -0.01; Ga -3.05 1.11 -0.34; Zn 2.04 2.09 -1.47; O -2.34 1.07 -2.05; O -1.07 -2.59 1.93; In -2.31 -2.28 -1.09"}, "cell's_gap_eV": {"r²SCAN": 1.29, "HSE06": 2.4, "DD-PBE0": 3.35, "HISS": 3.29, "HSE06, relaxed": 2.44}, "calculated_static_permittivity_in_the_correction": 13.1, "charges": [{"charge": "+2", "starting_structures": "28, of which 2 went to another place or bonding", "has_settled_at_another_O_site": {"its_metals_(and_how_many_O_each_has)": "Zn at 1.89 Å (3 O), Zn at 1.98 Å (4 O), Zn at 2.00 Å (4 O), Zn at 2.00 Å (4 O)", "Bader_charge_e": -1.28, "electron's_potential_energy_over_the_mean_at_O_eV": 0.26}, "from_the_chosen_site_Å": 2.93, "film's_change": {"furthest_move": "O by 2.67 Å", "move_over_0.5_Å": "1 O and 2 Zn", "bonds_broken": "5 Zn–O", "bonds_made": "1 Ga–O and 5 Zn–O"}, "atoms_within_3.5_Å_xyz": "Zn 0.48 1.10 1.92; O 1.88 -0.12 1.30; Zn 2.19 -0.92 -0.36; Zn -1.03 1.83 -1.16; O -2.53 -0.65 0.56; O -1.99 0.46 -2.08; O -1.73 2.36 0.48; O 2.34 -0.10 -2.06; O -0.58 -2.90 -1.26; O 0.32 2.42 -2.24; Zn -2.01 -2.26 1.40; Zn -2.84 1.09 1.51; O 1.66 2.53 1.54; O -1.08 1.33 2.96", "formation_energy_eV": {"r²SCAN": 2.45, "HSE06": 2.7, "DD-PBE0": 3.55, "HISS": 3.78, "HSE06, relaxed": 2.75}, "of_which_the_images'_correction_in_r²SCAN_eV": 0.37, "formation_energy_at_the_chosen_site,_before_it_settles_eV": {"r²SCAN": 3.07, "HSE06": 3.4, "DD-PBE0": 4.28, "HISS": 4.66, "HSE06, relaxed": 3.42}}, {"charge": "+1", "starting_structures": "3, of which 1 gave electrons to the conduction band", "trapped_electrons": {"of_the_highest_filled_level": "Zn with 2 O has 24% (and gains 0.33 e), Ga with 4 O has 14% (and gains 0.25 e)", "closest_of_those_metals": "Zn–Ga at 2.70 Å, against 2.88 in the perfect film"}, "film's_change": {"furthest_move": "O by 0.76 Å", "move_over_0.5_Å": "1 O", "bonds_made": "1 Ga–O"}, "trapped_electrons'_Kohn–Sham_level_eV": {"r²SCAN": -0.6, "HSE06": -1.17, "DD-PBE0": -2.03, "HISS": -1.73, "HSE06, relaxed": -1.19}, "formation_energy_eV": {"r²SCAN": 4.18, "HSE06": 4.27, "DD-PBE0": 4.73, "HISS": 5.04, "HSE06, relaxed": 4.3}, "of_which_the_images'_correction_in_r²SCAN_eV": 0.12}, {"charge": "0", "starting_structures": "31, of which 9 gave electrons to the conduction band", "trapped_electrons": {"of_the_highest_filled_level": "Zn with 2 O has 16% (and gains 0.43 e), Ga with 3 O has 14% (and gains 0.57 e), Zn with 3 O has 9% (and gains 0.21 e)", "closest_of_those_metals": "Zn–Ga at 2.48 Å, against 2.88 in the perfect film"}, "film's_change": {"furthest_move": "Zn by 0.30 Å"}, "atoms_within_3.5_Å_xyz": "Zn 1.40 -0.66 -0.51; Ga -0.63 0.33 -1.55; Zn -0.07 1.57 0.84; O -2.46 -0.62 0.14; Zn -1.76 -0.80 1.90; O -0.73 0.74 2.58; O -0.85 -1.31 -2.37; O 2.80 0.60 -0.42; O 0.66 1.24 -2.58; O -1.88 2.34 0.42; O 1.04 2.94 0.03; O -2.30 1.07 -2.03; Zn 2.02 2.09 -1.48; Ga -3.06 1.09 -0.34; O 2.06 -2.21 -1.61; In -2.33 -2.30 -1.10; O -1.09 -2.62 1.97", "trapped_electrons'_Kohn–Sham_level_eV": {"r²SCAN": -0.82, "HSE06": -1.52, "DD-PBE0": -2.38, "HISS": -2.1, "HSE06, relaxed": -1.52}, "formation_energy_eV": {"r²SCAN": 3.87, "HSE06": 3.68, "DD-PBE0": 3.74, "HISS": 4.1, "HSE06, relaxed": 3.68}}], "level_(+2/0)_from_the_conduction_edge_eV": {"r²SCAN": 0.71, "HSE06": 0.49, "DD-PBE0": 0.09, "HISS": 0.16, "HSE06, relaxed": 0.46}, "stable_charge_at_the_conduction_edge,_before_any_hop": {"r²SCAN": "+2", "HSE06": "+2", "DD-PBE0": "+2", "HISS": "+2", "HSE06, relaxed": "+2"}, "those_methods_agree_on_it": true, "levels_with_every_charge_at_the_chosen_site_eV": {"(+2/0)": {"r²SCAN": 0.4, "HSE06": 0.14, "DD-PBE0": -0.27, "HISS": -0.28, "HSE06, relaxed": 0.13}, "(+2/+1)": {"r²SCAN": 1.11, "HSE06": 0.87, "DD-PBE0": 0.45, "HISS": 0.38, "HSE06, relaxed": 0.88}, "(+1/0)": {"r²SCAN": -0.32, "HSE06": -0.59, "DD-PBE0": -0.99, "HISS": -0.94, "HSE06, relaxed": -0.62}}, "correlation_energy_U_there,_the_second_electron's_level_less_the_first's_eV": {"r²SCAN": -1.43, "HSE06": -1.46, "DD-PBE0": -1.44, "HISS": -1.32, "HSE06, relaxed": -1.5}, "notes": ["At charge +1, in r²SCAN, the highest filled level lies over the conduction edge or within 0.6 eV of it, so in a larger cell the band may take its electrons.", "At charge +1, the program warns of unconfirmed_state in HSE06, DD-PBE0, HISS and relaxed HSE06."], "note_on_the_runs": "A run of rough relaxations has up to four, with the time of all and the steps of the longest.", "run_times": ["rough r²SCAN relaxations of a search, in our DFT code, 19 runs (167 to 168 atoms): 51 to 998 s each on 4 vCPUs (AMD EPYC, Intel Xeon).", "relaxations with a learned potential, and not DFT, 2 runs (167 atoms): 6 s each on one shared H100.", "rough r²SCAN relaxations of a search, in our DFT code, 10 runs (167 to 168 atoms): 45 to 532 s each on 8 vCPUs (AMD EPYC, Intel Xeon).", "r²SCAN relaxation and single point, in our DFT code, 6 runs (167 to 168 atoms): 141 to 591 s each on 8 vCPUs (AMD EPYC, Intel Xeon).", "single points in HSE06, DD-PBE0, HISS, with the search for lower states, in our DFT code (167 atoms): 40 s on one H100.", "HSE06 relaxation and single point, in our DFT code (167 atoms): 23 s on one H100.", "single points in HSE06, DD-PBE0, HISS, with the search for lower states, in our DFT code, 4 runs (167 to 168 atoms): 39 to 185 s each on one H200.", "HSE06 relaxation and single point, in our DFT code, 4 runs (167 to 168 atoms): 20 to 68 s each on one H200.", "the molecule O₂ in each method, in our DFT code (2 atoms): 231 s on 8 vCPUs (AMD EPYC).", "r²SCAN force constants by finite differences, in our DFT code (168 atoms): 247 s on 8 vCPUs (AMD EPYC).", "single points in r²SCAN, HSE06, DD-PBE0, HISS, with the search for lower states, in our DFT code (168 atoms): 117 s on one H200.", "single points in HSE06, with the search for lower states, in our DFT code (168 atoms): 53 s on one H200."]}